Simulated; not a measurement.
{"formula": "GaAlSe3", "space_group": "Cc", "property": "Bader charges", "method": {"name": "r²SCAN+rVV10, with Bader's analysis of the density", "program": "our DFT code", "known_error": "In our tests on over 100 crystals, our DFT code's and VASP's mean charges of an element differed by 0.01 e in the median, and by about 0.3 e at most, in perchlorates, where our DFT code's match a calculation with all the electrons."}, "notes": ["Sites are numbered by element in the order of the structure's list, and are given only where an element's atoms differ by 0.05 e or more.", "A Bader charge is not an oxidation state: in a salt it's usually smaller, and in an alloy it also counts how the atoms share the space.", "Our own script averages the atoms' charges, and gives any maximum of the density on a bond between two like atoms of a non-metal or metalloid to those atoms.", "The remaining notes are on the crystal's structure and ground state.", "The gap in r²SCAN+rVV10 is typically 20 to 30% too narrow, by our tests."], "structure": {"cell": {"a": 6.671, "b": 11.716, "c": 6.65, "beta": 108.49}, "sites": [["Ga", "4a", 0, 0.2474, 0], ["Al", "4a", 0.0306, 0.4149, 0.5039], ["Se", "4a", 0.3705, 0.0779, 0.6206], ["Se", "4a", 0.3886, 0.2572, 0.1124], ["Se", "4a", 0.3965, 0.4163, 0.6419]], "relaxed_in": "r²SCAN+rVV10", "starting_structure": "a calculated one, made by putting other elements into a structure from the Materials Project or the Crystallography Open Database and relaxing it with the learned potential PET-OMat"}, "values": {"mean_charges_e": {"Ga": 1.07, "Al": 2.21, "Se": -1.09}, "charges_of_unlike_sites_e": {"Se1": -1.24, "Se2": -0.98, "Se3": -1.05}, "mean_basin_volumes_Å3": {"Ga": 14.6, "Al": 6.4, "Se": 34.1}}, "ground_state": {"method": "r²SCAN+rVV10", "program": "our DFT code", "energy_above_hull_meV_per_atom": 5, "magnetic_order": "none"}, "run_times": {"this_property": ["Our DFT code, r²SCAN+rVV10 single point with Bader charges (10 atoms, 180 k-points): 16 s on 16 vCPUs (AMD EPYC)."]}}